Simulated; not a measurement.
{"formula": "FrReF8", "space_group": "P4/nmm", "property": "spin–orbit splittings at the band edges", "method": {"name": "r²SCAN with spin–orbit coupling", "program": "dft", "known_error": "In our tests on 11 semiconductors with no atom heavier than tellurium, r²SCAN's split-off energies were typically 5% under the measured ones (in Carrier and Wei, arXiv:cond-mat/0403409), while its gaps are usually too narrow, and its spin splittings have had only one test against measurement (Sakano et al., arXiv:1205.3005)."}, "notes": ["The bands, and so the gap, were made self-consistent with spin–orbit coupling, with no atom moved.", "The crystal has an inversion, which with time reversal keeps every level twofold, so no band's spins are split.", "The remaining notes are on the crystal's structure and ground state.", "Nearly all the compounds of Fr from which the hull is built are copies of like elements' compounds, so a missing competing phase is likelier than usual.", "The gap of a halide in r²SCAN is typically 25 to 35% too narrow, by our tests."], "values": {"r²SCAN_gap_without_the_coupling_eV": 2.27, "r²SCAN_gap_with_the_coupling_eV": 2.23, "valence_top_at": "A", "conduction_bottom_at": "Γ", "valence_spin_splitting_meV": 0, "valence_spin_splitting_coefficient_α_eV_Å": 0, "conduction_spin_splitting_meV": 0, "conduction_spin_splitting_coefficient_α_eV_Å": 0}, "structure": {"origin_choice": 2, "cell": {"a": 8.033, "c": 5.139}, "sites": [["Fr", "2a", 0.75, 0.25, 0], ["Re", "2c", 0.25, 0.25, 0.3846], ["F", "8i", 0.25, 0.0508, 0.5811], ["F", "8j", 0.1096, 0.1096, 0.1821]], "relaxed_in": "r²SCAN", "starting_structure": "a guess, made by putting other elements into another crystal's structure, with its cell estimated from like compounds, by learned potentials and a fit to DFT's volumes"}, "ground_state": {"method": "r²SCAN", "program": "dft", "energy_above_hull_meV_per_atom": 0, "magnetic_order": "none"}, "notes_on_the_results": {"notes": ["Without the coupling, neither edge is a threefold level that lies clear of the other bands, so no split-off energy is given."]}, "run_times": {"this_property": ["r²SCAN+SOC single point with band energies (20 atoms, 24 k-points, with a search for the band edges over many further k-points): 6.2 min on 16 vCPUs (Intel Xeon)."]}}